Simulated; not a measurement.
{"film": "CoSi2", "face": "CoSi₂(111)", "precursor": "Co(tmeda)Cl2", "co_reactants": ["SiH3N(CH3)2"], "abbreviations": {"tmeda": "tetramethylethylenediamine, C6H16N2"}, "about": "A calculated cycle of thermal atomic layer deposition (ALD), in growth on one face of the film itself, so it says nothing of nucleation on another material. Its values are calculated, and use a measurement only where they say so. The precursor and the process may never have been tried, and volatility wasn't calculated. * marks an adsorbed species, (g) a gas and (s) a solid. Formulas show which atoms are joined, and no multiple bonds.", "caveat": "In rev-vdW-DF2's tests of this slab with Cl, CO and an adatom, a finer k-mesh than the energies' moved an energy of adsorption by up to 0.02 eV (1.6%), a wider cell (where the site was the same) by 0.01 eV (1.2%), and more held layers by 0.09 eV (7.5%), where the percentages are of those energies' mean size.", "series": ["Thermal ALD on CoSi₂(111) with SiH3N(CH3)2, in which the metal's precursor changes", "Thermal ALD on CoSi₂(111) from Co(tmeda)Cl2, in which the co-reactant changes", "Thermal ALD from Co(tmeda)Cl2 and SiH3N(CH3)2, in which the film or its face changes"], "conditions": "Co(tmeda)Cl2 at 10 Pa for 2 s, then SiH3N(CH3)2 at 100 Pa for 10 s, each followed by 5 s in vacuum.", "method": {"slab": "The slab was cut from the crystal at rev-vdW-DF2's lattice (a = 5.349 Å), and is 10.7 Å thick, with its lowest 50% of atoms held and Si outermost. In rev-vdW-DF2 it had the lowest surface energy of 18 endings of 9 low-index faces that aren't polar, each in its smallest cell, at chemical potentials midway between those of the film's equilibria with its two neighbouring solids.", "dft": "Plane-wave PAW DFT in our DFT code. Each adsorbed fragment and each step was calculated alone on a slab about 11 to 14 Å wide. Learned potentials proposed poses and paths, and rev-vdW-DF2 gave the structures and the adsorbates' harmonic vibrations. r²SCAN+rVV10, optB88-vdW and RPBE are single points on those. optB88-vdW is close kin to rev-vdW-DF2, so their agreement shows little. RPBE has no dispersion, and can leave a molecule unbound on those structures, which acts as a false barrier to its landing, so its kinetics means little for bulky precursors.", "network": "The steps were listed by rule: the loss of each ligand, the scissions of small fragments, chosen transfers of H and of ligands, and the ways to volatile products. A step outside that list may be faster. A metal complex or silane that any of our cycles doses is taken only in the pose in which it lands, even where a step makes it on the face. Some have a form that is lower by 0.2 to about 2 eV, so such a step can be far too slow. A larger ligand breaks down only by the one or two routes that a rough search with the learned potential PET-MAD found easiest, and takes H in one order. That choice matters: for one Ru precursor, adding other cycles' carbon fragments cut the growth 7 to 600 times, and the precursor's own deposition thousands of times.", "rates": "Harmonic transition-state theory, on the adsorbates' own modes less a saddle's lowest, with those under 50 cm⁻¹ raised to that, and ideal gases with their full entropy. There's no tunnelling, and equivalent paths count once. Diffusion and a molecule's landing in its adsorbed state are assumed to have no barrier. An atom joins or leaves a solid, with no barrier, as a bare adatom. On a flat face a lone one usually lies well above the solid, so the last ligand may leave more easily at a real step or island. A metal atom can also do so with one of the face's O, as at a kink, and in a further run with one halogen. Either can give etching, which may or may not be real. Where DFT's layers of a compound film's own elements, or of Al or Zn, gather into islands, atoms also pass straight between those and the solids, which can speed etching as well as growth, though a step's values are a lone adatom's. Other atoms first have to leave theirs.", "simulation": "Our own mean-field rate equations, with 15 sites a nm² and nothing fitted to measurements, ran from the clean face for up to 100 cycles. Residues can go on building up for thousands, so even a growth that isn't marked as still changing may later fall, or stop. By-products never return, one with a metal, Si or B but no C or H leaves no faster than its vapour pressure in that functional allows (where it isn't also a reactant, and the calculated solids and 100 Pa of O2 can make it up; RPBE's is often many powers of ten above the others', and can give false etching), and the face keeps its structure. In a cycle, residues stay on top and block the face, and a solid that their chemical potentials favour is only noted. The precursor was also run by itself, on the steps that all its cycles on this face share, and once more with its metal's carbides, nitrides, oxides and phosphides free to grow and one atomic layer of the film within reach. Any carbon of its own can also become graphite, with no barrier, in a third such run, and in no other. In those three its own O, and its N except on a nitride, are crowded as its other fragments are. No other solid has a surface of its own, so the model can miss the growth of an oxide that ends a real window. The cycles ended sooner only where they repeated exactly, or were very slow to integrate. Any others are marked as still changing if their deposit varied by over 5% plus 0.005 atoms a nm² in the last 30, unless they swing. A swing's mean can depend on the time steps. The metal and each calculated compound of the film's two elements can grow, with no barrier to nucleation or to mixing, though a bare metal atom reaches a compound only through its pure solid, and one atomic layer of the earlier film can react in each cycle, or in the whole of a reactant's run by itself. Many windows rest on that depth. Si or B that nothing takes up stays adsorbed, so its dose limits itself by assumption. Bare foreign adatoms that are under 1e-20 a site name no solid, unless the face also holds islands of them, or bare carbon chains.", "crowding": "A fragment's binding weakens as in DFT's layers of it, or of one with the same two or more atoms other than H, and steeply beyond the densest, which a small cell can make too sharp for a large ligand. Any other, and NH3, is raised by the layer's spreading pressure times its van der Waals footprint, and if it's volatile by at most its binding. Any attraction in DFT's layers is left out, unless single atoms gather into islands. A gas with a calculated vapour pressure counts as volatile above 1e-4 Pa, a sharp switch that can itself start or stop the growth. Only this cycle's own layers lend their curves, so another cycle on this face may crowd the same fragment differently. A molecule that may lie on top of the layer takes almost no room, so one that evaporates slowly can pile up past a layer. A metal complex's saddle is raised as its reactants are, and any other by the mean of its two sides. There are no hydrogen bonds between unlike species, so NH3 and H2O are hindered too much. In 5678 of our rev-vdW-DF2 calculations of a fragment or a saddle in a layer of another, made after this rule was chosen, the mean rise was 0.52 eV, and 0.80 eV by this rule, whose mean error was 0.50 eV (77% of the rises' mean size). 40% of those layers were of O, CO, Cl or F, and 75% on pure metals. A full layer can jam, since a step's products need their whole size in it, which can give a false lack of growth. Growth can be very sensitive to those sizes: making one residue 7% smaller cut one cycle's a hundredfold, and giving fragments that differ only in H their own sizes, in place of one, moved some onsets by over 200 K, in several functionals alike. The model also assumes that H crowds only H, that bare metal atoms crowd only each other, that a co-reactant's own O, N, halogen, Si, B, Al or Zn species crowd only each other (but for O beside a halide or oxide precursor), and that all the rest crowd each other. In DFT's layers those groups do crowd each other. The assumption stands in for a real layer's defects and for reactions on top of it, so the groups' amounts can add up to more than a real face holds. One further run has a single group. Where a layer was calculated in two cells, and its lone fragment binds more strongly in the wider one than in the narrower, that gain is left out, as is any smaller repulsion."}, "checks_against_measurements": ["This model missed our pass mark against published processes (70% of each outcome right, and temperatures within 50 K, better than guessing their median and 75% in order). So did an earlier version, whose cases guided its changes. It ran at its own doses, on flat faces, and is fitted to no case, but wasn't built blind to any. Growth counted, self-limited or not, at any temperature that the paper tried, unless one foreign solid stayed favoured. The figures are rev-vdW-DF2's. Its new cases are too few for a pass. Of 6 processes that grew the metal, it grew it in 3, but all of those are just old cases with one more dose. In 6 that grew an oxide or a nitride, it grew no metal, but nothing else either. For 7 precursors, its temperatures of decomposition were a mean 219 K from the published ones (42% of the absolute temperature; +162 K with its sign), or 120 K (23%; +40 K) if their carbon can become graphite, against 85 K for guessing their median. Many of the published ones are only upper bounds, and one is disputed. On the old cases, which are no test of the changes, it grew the metal in 19 of the 24 that did (RPBE in 4, and rev-vdW-DF2 in 2 if every adsorbate crowds every other), and wrongly in 3 of the 11 that didn't. It was off by 78 K (16%; +58 K) in 18 lowest reported temperatures of growth, against 47 K for guessing, and by 267 K (50%; +255 K) in 8 of decomposition, or 126 K (24%; +37 K) with graphite, against 86 K. Temperatures outside 50 to 650 °C count as those ends, and without graphite 9 of the 15 precursors didn't decompose below 650 °C. Most of the processes that grew the metal burn the ligands of Ru, Rh or Ir, and none confirms the model's growth from a chloride, or of a silicide or an aluminide.", "Against the tabulated enthalpies of 26 whole reactions of 12 precursors (halides, carbonyls and RuO₄), for each molecule of precursor, the mean absolute error was 1.57 eV (47% of the mean size) in rev-vdW-DF2, 1.59 (47%) in r²SCAN+rVV10, 1.94 (57%) in optB88-vdW and 1.76 (52%) in RPBE. Every one was too far uphill in every method, so the methods' spread doesn't show this error. VASP repeated three of them in all but RPBE, and was a further 0.05 to 0.36 eV uphill (2% to 13% of the error). In rev-vdW-DF2, 93 differences between them of over 0.3 eV (5.1 on average) were 15% off, and 95% had the right sign. So rev-vdW-DF2 missed our pass mark (0.5 eV and 15%). For 3 that burn two precursors' ligands, the mean absolute error was 5.53 eV (8.9% of the mean size) in rev-vdW-DF2, 4.46 (7.1%) in r²SCAN+rVV10, 5.67 (9.1%) in optB88-vdW and 4.88 (7.8%) in RPBE. So rev-vdW-DF2 missed our pass mark (the same).", "Against 15 barriers of small molecules on Ru, Rh, Ir and NiAl, derived from measurements (three are those of functionals that match molecular beams, one of them RPBE), the mean absolute error was 0.41 eV (46% of the mean size) in rev-vdW-DF2, 0.50 (55%) in r²SCAN+rVV10, 0.35 (39%) in optB88-vdW and 0.16 (18%) in RPBE. On average rev-vdW-DF2 put the 7 from the gas 0.56 eV (77%) too low, the 5 splittings on the surface 0.29 eV (31%) too low and the 3 recombinations 0.28 eV (22%) too high. In rev-vdW-DF2, 29 differences between them of over 0.2 eV (0.87 on average) were 58% off, and 86% had the right sign. So rev-vdW-DF2 missed our pass mark (0.2 eV and 25%, with differences under 50% off and 85% right in sign). RPBE met it. Trends between faces are barely tested. No measured case had a halogen, a precursor or a large ligand, or was on Mo or a silicide.", "Against 9 binding energies of H, O and small molecules on Ru, Rh and Ir, derived from measurements, the mean absolute error was 0.33 eV (29% of the mean size) in rev-vdW-DF2, 0.49 (43%) in r²SCAN+rVV10, 0.33 (29%) in optB88-vdW and 0.29 (25%) in RPBE. In rev-vdW-DF2, all of them were too strong. RPBE's error is mostly that of NH₃ and two alkanes, which it binds too weakly or not at all. In rev-vdW-DF2, 7 differences between them of over 0.2 eV (0.61 on average) were 25% off, and 100% had the right sign. So rev-vdW-DF2 missed our pass mark (0.2 eV and 25%, with differences under 50% off and 85% right in sign). Trends between faces are barely tested. No measured case had a halogen, a precursor or a large ligand, or was on Mo or a compound."], "this_network": {"fragments": 92, "steps": {"with a saddle": 134, "with no saddle on their lowest proposed path": 3, "with an estimated top": 6, "dropped, since a fragment of theirs falls apart by itself": 1, "left out for want of a value": 1}, "layers": 18, "left_out": ["Co(tmeda)Cl2* + H* → Co(tmeda)Cl* + HCl*"]}, "how_steps_are_given": "Each functional's list is the reaction energy and the barrier (electronic, in eV), and log10 of the rate constant per second at 200, 300 and 400 °C. All are for the bare face, and count from reactants that lie apart, so crowding changes them. A rate is the constant times each reactant's coverage, and a landing's is for one site at its dose's pressure. The bonds and the prefactor are rev-vdW-DF2's, and the prefactor goes with the electronic barrier at 300 °C. The lists of fastest steps rank only scissions, chosen transfers and desorption, and not additions or most other reverse steps, which may be faster.", "cycle": {"simulation": "rev-vdW-DF2's at 300 °C", "outcome": "self-limited growth; a dose converts or removes nearly all of the main solid within reach, so the amounts may depend on that assumed depth", "its last cycle's balance for each Co atom, to two figures, without traces but with side reactions, which an endless supply of gas can make huge": "Co(tmeda)Cl2(g) + 2.6 SiH3N(CH3)2(g) → CoSi2(s) + 0.91 tmeda(g) + 2.1 HN(CH3)2(g) + 0.56 CH3NCH2(g) + 0.57 SiCl2(g) + 0.14 C2H2(g) + 0.12 HCN(g) + 3 H2(g) + 0.85 HCl(g)", "route": "One closed route along that cycle's net flows, for one unit of CoSi2. Others run beside it, so its net reaction needn't be the balance.", "net": {"reaction": "Co(tmeda)Cl2(g) + 3 SiH3N(CH3)2(g) → CoSi2(s) + tmeda(g) + 3 HN(CH3)2(g) + SiCl2(g) + 3 H2(g)", "electronic energy, and free energy at 200, 300 and 400 °C with each gas at 1 bar, in eV": {"rev-vdW-DF2": [-0.59, -2.93, -3.4, -3.87], "r²SCAN+rVV10": [0.72, -1.62, -2.1, -2.57], "optB88-vdW": [0.07, -2.27, -2.74, -3.21], "RPBE": [-0.66, -3.0, -3.47, -3.94]}, "agreement": "The functionals agree on the sign at 300 °C, where they differ by up to 1.37 eV, or 47% of its mean size.", "by_other_methods": {"about": "Enthalpy at 298 K, partly from measurement. The gases and the solid's free atoms are in each method, in Gaussians, with rev-vdW-DF2's vibrations. The atoms condense by their elements' measured enthalpies of sublimation (CRC Handbook, 2000), and a compound forms from its elements in rev-vdW-DF2. It has no spin–orbit coupling, whose lowering of a heavy atom would put deposition further downhill. No rate or simulation uses it. Against the tabulated enthalpies of 12 reductions of gaseous halides and oxides by H₂, the mean absolute error was 0.46 eV (20% of the mean size) in ωB97M-V, 0.55 (23%) in ωB97M(2) and 0.35 (15%) in CCSD(T). So ωB97M-V missed our pass mark (0.5 eV and 15%). On the 26 reactions by which the slabs' methods were checked, the mean absolute error was 0.72 eV (21% of the mean size) in ωB97M-V, 0.85 (25%) in ωB97M(2) and 0.32 (9.4%) in CCSD(T). On the 3 that burn ligands, the mean absolute error was 1.68 eV (2.7% of the mean size) in ωB97M-V, 1.68 (2.7%) in ωB97M(2) and 0.32 (2.1%) in CCSD(T) (on the 1 that gave a value). No scored case had Rh or Ir. The double hybrid ωB97M(2) can break down on Ni and Co complexes: it gives 4.0 eV for Ni(CO)4 → Ni + 4 CO, over twice CCSD(T)'s 1.9. No scored case had Co.", "enthalpy_at_25_°C_eV": {"ωB97M-V": 0.5, "ωB97M(2)": 0.76}}}, "doses": [{"dose": "Co(tmeda)Cl2", "sum": "Co(tmeda)Cl2(g) + 2 Si* → CoSi(s) + tmeda(g) + SiCl2(g)", "steps": [{"step": "Co(tmeda)Cl2(g) → Co(tmeda)Cl2*", "rev-vdW-DF2": [-2.35, 0.0, 3.7, 3.7, 3.6], "r²SCAN+rVV10": [-2.3, 0.0, 3.7, 3.7, 3.6], "optB88-vdW": [-2.35, 0.0, 3.7, 3.7, 3.6], "RPBE": [-0.3, 0.0, -0.2, -0.5, -0.7]}, {"step": "Co(tmeda)Cl2* → Co(tmeda)Cl* + Cl*", "rev-vdW-DF2": [-0.58, 0.09, 11.7, 11.8, 12.0], "r²SCAN+rVV10": [-0.11, 0.07, 11.9, 12.0, 12.1], "optB88-vdW": [-0.38, 0.1, 11.6, 11.8, 11.9], "RPBE": [-0.42, 0.07, 11.9, 12.0, 12.1], "bonds_at_the_saddle": "Co–Cl 3.03 Å", "log10_prefactor": 12.6}, {"step": "Co(tmeda)Cl* → Co(tmeda)* + Cl*", "note": "Its lowest proposed path had no saddle. Any further barrier is the height of a pose on that path over the lowest one.", "rev-vdW-DF2": [-0.38, 0.1, 12.3, 12.6, 12.8], "r²SCAN+rVV10": [-0.41, 0.12, 12.1, 12.4, 12.7], "optB88-vdW": [-0.35, 0.13, 12.0, 12.3, 12.6], "RPBE": [-0.45, 0.16, 11.7, 12.1, 12.4], "log10_prefactor": 13.5}, {"step": "Co(tmeda)* → Co* + tmeda*", "rev-vdW-DF2": [0.13, 0.61, 6.6, 7.7, 8.5], "r²SCAN+rVV10": [-0.07, 0.47, 8.1, 9.0, 9.6], "optB88-vdW": [0.16, 0.6, 6.7, 7.8, 8.6], "RPBE": [0.24, 0.51, 7.7, 8.6, 9.3], "bonds_at_the_saddle": "Co–N 2.97 Å", "log10_prefactor": 13.1}, {"step": "tmeda* → tmeda(g)", "rev-vdW-DF2": [1.64, 1.64, 2.9, 5.7, 7.6], "r²SCAN+rVV10": [1.88, 1.88, 0.4, 3.6, 5.9], "optB88-vdW": [1.7, 1.7, 2.4, 5.2, 7.2], "RPBE": [-0.05, 0.0, 13.0, 13.1, 13.1], "log10_prefactor": 20.2}, {"step": "Co* → Co(s)", "reaction_energy_eV": {"rev-vdW-DF2": 0.24, "r²SCAN+rVV10": 0.29, "optB88-vdW": 0.21, "RPBE": 0.38}}, {"step": "1/2 Co(s) + Si* → 1/2 CoSi2(s)", "times": "2", "reaction_energy_eV": {"rev-vdW-DF2": -0.63, "r²SCAN+rVV10": -0.51, "optB88-vdW": -0.66, "RPBE": -0.47}}, {"step": "CoSi2(s) → CoSi(s) + Si*", "reaction_energy_eV": {"rev-vdW-DF2": 0.13, "r²SCAN+rVV10": 0.12, "optB88-vdW": 0.24, "RPBE": -0.01}}, {"step": "Cl* + Si* → SiCl*", "rev-vdW-DF2": [-0.26, 0.39, 8.7, 9.4, 10.0], "r²SCAN+rVV10": [-0.38, 0.58, 6.6, 7.7, 8.5], "optB88-vdW": [-0.25, 0.28, 9.9, 10.4, 10.8], "RPBE": [-0.49, 0.44, 8.1, 9.0, 9.5], "bonds_at_the_saddle": "Si–Cl 3.12 Å", "log10_prefactor": 12.8}, {"step": "SiCl* + Cl* → SiCl2*", "rev-vdW-DF2": [-0.04, 0.68, 6.0, 7.2, 8.1], "r²SCAN+rVV10": [0.22, 1.02, 2.3, 4.2, 5.5], "optB88-vdW": [-0.2, 0.53, 7.6, 8.5, 9.2], "RPBE": [0.05, 0.82, 4.5, 6.0, 7.1], "bonds_at_the_saddle": "Si–Cl 2.74 Å", "log10_prefactor": 13.2}, {"step": "SiCl2* → SiCl2(g)", "rev-vdW-DF2": [2.25, 2.25, -6.1, -2.1, 0.6], "r²SCAN+rVV10": [2.75, 2.75, -11.4, -6.5, -3.1], "optB88-vdW": [2.19, 2.19, -5.4, -1.5, 1.1], "RPBE": [1.6, 1.6, 0.9, 3.6, 5.5], "log10_prefactor": 17.7}]}, {"dose": "SiH3N(CH3)2", "sum": "CoSi(s) + 3 SiH3N(CH3)2(g) → CoSi2(s) + 3 HN(CH3)2(g) + 3 H2(g) + 2 Si*", "steps": [{"step": "SiH3N(CH3)2(g) → SiH3N(CH3)2*", "times": "3", "rev-vdW-DF2": [-1.0, 0.0, 5.0, 4.9, 4.9], "r²SCAN+rVV10": [-1.15, 0.0, 5.0, 4.9, 4.9], "optB88-vdW": [-1.03, 0.0, 5.0, 4.9, 4.9], "RPBE": [0.07, 0.07, -1.9, -1.5, -1.1]}, {"step": "SiH3N(CH3)2* → SiH2N(CH3)2* + H*", "times": "3", "rev-vdW-DF2": [-1.11, 0.42, 8.5, 9.2, 9.7], "r²SCAN+rVV10": [-1.39, 0.33, 9.5, 10.0, 10.4], "optB88-vdW": [-0.96, 0.49, 7.7, 8.6, 9.2], "RPBE": [-1.11, 0.5, 7.7, 8.5, 9.2], "bonds_at_the_saddle": "Si–H 1.52 Å", "log10_prefactor": 12.9}, {"step": "SiH2N(CH3)2* → SiHN(CH3)2* + H*", "times": "3", "rev-vdW-DF2": [0.05, 0.6, 7.4, 8.4, 9.1], "r²SCAN+rVV10": [-0.06, 0.56, 7.8, 8.7, 9.4], "optB88-vdW": [0.11, 0.64, 6.9, 8.0, 8.8], "RPBE": [0.03, 0.59, 7.5, 8.5, 9.2], "bonds_at_the_saddle": "Si–H 2.15 Å", "log10_prefactor": 13.7}, {"step": "SiHN(CH3)2* → N(CH3)2* + SiH*", "times": "3", "rev-vdW-DF2": [0.0, 0.45, 8.6, 9.3, 9.9], "r²SCAN+rVV10": [-0.26, 0.44, 8.6, 9.4, 10.0], "optB88-vdW": [0.15, 0.53, 7.6, 8.6, 9.3], "RPBE": [-0.1, 0.24, 10.8, 11.2, 11.5], "bonds_at_the_saddle": "N–Si 2.40 Å", "log10_prefactor": 13.3}, {"step": "SiH* → Si* + H*", "times": "3", "rev-vdW-DF2": [0.07, 0.89, 4.4, 6.0, 7.1], "r²SCAN+rVV10": [0.19, 1.2, 1.2, 3.3, 4.8], "optB88-vdW": [0.07, 0.84, 5.0, 6.5, 7.5], "RPBE": [0.15, 0.96, 3.7, 5.4, 6.6], "bonds_at_the_saddle": "Si–H 1.60 Å", "log10_prefactor": 13.9}, {"step": "N(CH3)2* + H* → HN(CH3)2*", "times": "3", "rev-vdW-DF2": [0.05, 0.97, 4.9, 6.7, 7.9], "r²SCAN+rVV10": [0.17, 1.16, 2.9, 5.0, 6.4], "optB88-vdW": [0.01, 0.97, 5.0, 6.7, 7.9], "RPBE": [-0.15, 0.85, 6.2, 7.7, 8.7], "bonds_at_the_saddle": "N–H 1.55 Å", "log10_prefactor": 15.2}, {"step": "HN(CH3)2* → HN(CH3)2(g)", "times": "3", "rev-vdW-DF2": [1.24, 1.24, 4.8, 6.9, 8.3], "r²SCAN+rVV10": [1.45, 1.45, 2.7, 5.1, 6.8], "optB88-vdW": [1.25, 1.25, 4.7, 6.8, 8.3], "RPBE": [0.47, 0.47, 13.0, 13.1, 13.1], "log10_prefactor": 17.9}, {"step": "CoSi(s) + Si* → CoSi2(s)", "reaction_energy_eV": {"rev-vdW-DF2": -0.13, "r²SCAN+rVV10": -0.12, "optB88-vdW": -0.24, "RPBE": 0.01}}, {"step": "2 H* → H2*", "times": "3", "rev-vdW-DF2": [0.66, 1.22, 1.5, 3.9, 5.5], "r²SCAN+rVV10": [0.96, 1.37, -0.1, 2.6, 4.4], "optB88-vdW": [0.55, 1.17, 2.0, 4.3, 5.9], "RPBE": [0.55, 1.21, 1.6, 3.9, 5.6], "bonds_at_the_saddle": "H–H 0.77 Å", "log10_prefactor": 14.6}, {"step": "H2* → H2(g)", "times": "3", "rev-vdW-DF2": [0.05, 0.05, 11.2, 11.2, 11.1], "r²SCAN+rVV10": [0.04, 0.04, 11.3, 11.3, 11.2], "optB88-vdW": [0.06, 0.06, 11.1, 11.1, 11.0], "RPBE": [-0.01, 0.0, 11.9, 11.7, 11.6], "log10_prefactor": 11.6}]}]}, "competing_reactions": {"fastest_steps_of_each_reactant_and_ligand": {"Co(tmeda)Cl2*": [{"step": "Co(tmeda)Cl2* + Si* → Co(tmeda)Cl* + SiCl*", "rev-vdW-DF2": [-0.83, 0.0, 12.5, 12.2, 12.1], "r²SCAN+rVV10": [-0.49, 0.47, 5.9, 6.8, 7.4], "optB88-vdW": [-0.63, 0.0, 11.8, 11.7, 11.6], "RPBE": [-0.9, 0.09, 9.9, 10.1, 10.2], "bonds_at_the_saddle": "Co–Cl 2.36 Å, Cl–Si 2.70 Å", "log10_prefactor": 12.2}, {"step": "Co(tmeda)Cl2* → Co(tmeda)Cl* + Cl*", "values": "as above"}, {"step": "Co(tmeda)Cl2* + SiH3* → Co(tmeda)Cl* + SiH3Cl*", "note": "Its top isn't a converged saddle, but is held where a learned potential's was.", "rev-vdW-DF2": [0.2, 0.38, 7.8, 8.4, 8.9], "r²SCAN+rVV10": [0.92, 0.92, 3.5, 5.3, 6.7], "optB88-vdW": [0.23, 0.38, 7.8, 8.4, 8.9], "RPBE": [0.05, 0.45, 7.0, 7.8, 8.3], "log10_prefactor": 11.7}, {"step": "Co(tmeda)Cl2* → Co(tmeda)Cl2(g)", "rev-vdW-DF2": [2.35, 2.35, -5.0, -0.8, 2.1], "r²SCAN+rVV10": [2.3, 2.3, -4.4, -0.3, 2.5], "optB88-vdW": [2.35, 2.35, -5.0, -0.8, 2.1], "RPBE": [0.3, 0.3, 13.0, 13.1, 13.1], "log10_prefactor": 19.9}], "SiH3N(CH3)2*": [{"step": "SiH3N(CH3)2* → SiH3N(CH3)2(g)", "rev-vdW-DF2": [1.0, 1.0, 8.4, 10.0, 11.1], "r²SCAN+rVV10": [1.15, 1.15, 6.9, 8.8, 10.1], "optB88-vdW": [1.03, 1.03, 8.0, 9.7, 10.9], "RPBE": [-0.07, 0.0, 13.0, 13.1, 13.1], "log10_prefactor": 18.8}, {"step": "SiH3N(CH3)2* → SiH2N(CH3)2* + H*", "values": "as above"}, {"step": "SiH3N(CH3)2* → N(CH3)2* + SiH3*", "note": "Its top isn't a converged saddle, but is held where a learned potential's was.", "rev-vdW-DF2": [-0.55, 0.7, 6.3, 7.4, 8.3], "r²SCAN+rVV10": [-0.73, 0.73, 6.0, 7.2, 8.1], "optB88-vdW": [-0.43, 0.78, 5.5, 6.8, 7.7], "RPBE": [-0.52, 0.62, 7.2, 8.2, 8.9], "log10_prefactor": 13.6}], "tmeda*": [{"step": "tmeda* → tmeda(g)", "values": "as above"}, {"step": "tmeda* → CH3N(CH3)CH2CHN(CH3)CH3* + H*", "rev-vdW-DF2": [0.04, 1.13, 2.4, 4.3, 5.6], "r²SCAN+rVV10": [-0.22, 1.06, 3.3, 5.0, 6.2], "optB88-vdW": [0.16, 1.26, 1.0, 3.2, 4.6], "RPBE": [0.25, 1.21, 1.6, 3.6, 5.1], "bonds_at_the_saddle": "C–H 1.43 Å", "log10_prefactor": 14.3}, {"step": "tmeda* → CH3N(CH2)CH2CH2N(CH3)CH3* + H*", "rev-vdW-DF2": [0.26, 1.17, 1.5, 3.4, 4.7], "r²SCAN+rVV10": [0.09, 1.03, 2.9, 4.6, 5.7], "optB88-vdW": [0.38, 1.32, -0.1, 2.1, 3.6], "RPBE": [0.4, 1.37, -0.7, 1.6, 3.2], "bonds_at_the_saddle": "C–H 1.49 Å", "log10_prefactor": 13.6}]}, "the_precursor_alone": {"about": "One dose and purge of the precursor on the clean face at 400 °C, in rev-vdW-DF2's simulation.", "gases_given_off_less_taken_up_per_nm2": {"Co(tmeda)Cl2(g)": -10, "tmeda(g)": 9.0, "HCl(g)": 3.0, "SiCl2(g)": 3.0, "CH3NCH2(g)": 1.8, "C2H2(g)": 1.2, "HN(CH3)2(g)": 1.0}, "left_on_each_nm2": {"Cl*": 7.7, "Co*": 3.4, "SiCl3*": 0.87, "C2*": 0.19}, "one_of_its_routes": "Co(tmeda)Cl2(g) → Co* + tmeda(g) + 2 Cl*", "steps": [{"step": "Co(tmeda)Cl2(g) → Co(tmeda)Cl2*", "values": "as above"}, {"step": "Co(tmeda)Cl2* → Co(tmeda)Cl* + Cl*", "values": "as above"}, {"step": "Co(tmeda)Cl* → Co(tmeda)* + Cl*", "values": "as above"}, {"step": "Co(tmeda)* → Co* + tmeda*", "values": "as above"}, {"step": "tmeda* → tmeda(g)", "values": "as above"}]}, "by_thermodynamics": {"about": "Each reactant's most favourable overall reaction by itself or with the film, whatever its rate, among the calculated solids and this network's gases, by rev-vdW-DF2's free energy at 300 °C.", "Co(tmeda)Cl2": {"reaction": "9 CoSi2(s) + Co(tmeda)Cl2(g) → 1/2 Si3N4(s) + 10 CoSi(s) + 6 SiC(s) + 1/2 SiCl4(g) + 8 H2(g)", "electronic energy, and free energy at 200, 300 and 400 °C with each gas at 1 bar, in eV": {"rev-vdW-DF2": [-5.91, -11.36, -12.13, -12.9], "r²SCAN+rVV10": [-4.93, -10.39, -11.16, -11.93], "optB88-vdW": [-6.1, -11.55, -12.32, -13.1], "RPBE": [-3.7, -9.15, -9.92, -10.7]}, "agreement": "The functionals agree on the sign at 300 °C, where they differ by up to 2.40 eV, or 21% of its mean size."}, "SiH3N(CH3)2": {"reaction": "7/4 CoSi2(s) + SiH3N(CH3)2(g) → 1/4 Si3N4(s) + 7/4 CoSi(s) + 2 SiC(s) + 9/2 H2(g)", "electronic energy, and free energy at 200, 300 and 400 °C with each gas at 1 bar, in eV": {"rev-vdW-DF2": [-1.85, -4.07, -4.39, -4.71], "r²SCAN+rVV10": [-1.9, -4.12, -4.44, -4.76], "optB88-vdW": [-1.97, -4.19, -4.51, -4.83], "RPBE": [-0.74, -2.96, -3.28, -3.61]}, "agreement": "The functionals agree on the sign at 300 °C, where they differ by up to 1.23 eV, or 30% of its mean size."}}, "decomposition_in_the_gas": {"method": "Single points in Gaussian bases in our DFT code, on PBE0-D3(BJ) structures, for the single steps that a search with the learned potential OrbMol-v2 found likeliest. Saddles have transition-state theory's rates, and bonds that break without one a ceiling, from rejoining at every collision. The rates are for 10 Pa of the vapour in 100 Pa of N2, and are forward ones alone, so less is lost where the products rejoin. Surfaces, chains and routes of several steps aren't counted, and can be far faster. Against 5 measured rates of silanes' and aluminium alkyls' eliminations at high pressure, the rates were off by a mean factor of 18.1 in ωB97M-V, 19.8 in PBE0-D3(BJ) and 86.0 in r²SCAN-D4. As free-energy barriers, in ωB97M-V, 8 differences between them of over 0.2 eV (0.68 on average) were 29% off, and 100% had the right sign. So ωB97M-V missed our pass mark (tenfold, with differences under 50% off and 85% right in sign). No transition metal's rate was checked, nor the slowing at low pressure. These rates aren't in the simulation.", "Co(tmeda)Cl2": {"fastest_at_400_°C": "Co(tmeda)Cl2 → CoCl2 + tmeda", "doubts": ["Some of these results are doubtful; see the notes after them."], "log10 of a ceiling on the calculated channels' forward rate per second at 200, 300 and 400 °C": {"ωB97M-V": [-4.8, -0.8, 2.1], "PBE0-D3(BJ)": [-4.5, -0.5, 2.3], "r²SCAN-D4": [-4.4, -0.4, 2.4], "ωB97M(2)": [-6.2, -1.9, 1.1], "CCSD(T)": [-8.2, -3.5, -0.3]}, "notes_on_the_results": {"doubts": ["ωB97M-V's energy of Co(tmeda)Cl2 → CoCl2 + tmeda is 30 kJ/mol below CCSD(T)'s 259 (both electronic), so the main value is unsure."]}}, "SiH3N(CH3)2": {"fastest_at_400_°C": "SiH3N(CH3)2 → SiHN(CH3)2 + H2", "log10 of the calculated channels' forward rate per second at 200, 300 and 400 °C": {"ωB97M-V": [-14.8, -9.8, -6.3], "PBE0-D3(BJ)": [-13.4, -8.7, -5.3], "r²SCAN-D4": [-12.9, -8.3, -4.9], "ωB97M(2)": [-15.8, -10.6, -7.0], "CCSD(T)": [-15.0, -10.0, -6.5]}}}}, "simulated_growth": {"about": "Simulated every 25 °C. Growth is the metal's atoms a nm² in the last cycle, and counts from 0.15. It's unlimited, as in chemical vapour deposition, if it's over 30 or if a dose of the precursor by itself still deposits over a quarter as much after 200 to 1,900 s of it, on the shared steps, which lack any traps or routes that this cycle's add. That deposit may then still be changing, by tenfold or more. What one reactant deposits otherwise is named at about that share, and etching is a net loss of the metal. Such rates assume an endless supply of gas. Self-limited growth needn't be saturated, since the cycle may clear the residues that stop a reactant by itself. A window is where growth is self-limited, the metal's share of the deposit is within 9 at.% of the film's, the precursor doesn't go on depositing with its residues, and no foreign solid is named. One is named only if it's favoured at the end of every dose (in unlimited growth, of the precursor's), among the elements and the incomplete set of compounds, nearly all binary, that were calculated. The face also has to hold over one atom a nm² of each of its foreign elements, even if only in whole ligands, so a solid may be favoured within a window too. Of several, the one that gains most for each of its atoms is named, though another may be more stable. Where the cycles swing, and no solid passes that test in all of them, one that passes it in over half of them is named. Wherever growth passed those tests as self-limited, up to five cycles were also run with the precursor's dose 100 times as long, and likewise with that of any co-reactant with Al or Zn. The precursor's part of a deposit is its metal, and that co-reactant's is all the rest. Unless that part was then under 4.5 atoms a nm², or under 7.5 times the usual growth, whole runs followed with the dose 10 and 100 times as long, and one that swings gives its mean. A rise from one length to the next is steep if each usual dose's length adds over 0.15 atoms a nm², and over a quarter of the usual growth. Growth doesn't count as self-limited where that part passes 45 atoms a nm² (80 for the precursor on a metal, with a co-reactant of Si or B, or with one of Al or Zn where the precursor alone deposits under 0.15) with or after a steep rise, even if it then levels off. Where the hundredfold dose gave under 45, but over 13.5 and over 22.5 times the usual growth, a dose 1,000 times as long was run too, which counts only if its own rise is steep. All those runs start from the clean face, which a longer dose can poison sooner, so a rise can be missed. The amounts are given up to 400 °C, and not for the further runs. All four functionals put every checked deposition from a halide, a carbonyl or RuO4 too far uphill, by about half of its enthalpy's mean size, so a lack of growth, or etching, may be false even where they agree.", "doubt": "Any metal from the precursor by itself grows at this compound face's rates, though it would soon cover the face, so such growth may be false. As the precursor lands, a ligand already lets go of much of its hold on the metal, so its binding includes that, and its first barriers aren't those of the whole molecule. Whether a search finds such a form is partly chance, and can make similar precursors' binding differ by over 2 eV. The precursor's carbon has no sink in the model's main runs, so any that stays shuts the face, and limits the growth by assumption. A lack of deposition by the precursor alone, or a window's upper end, is therefore no sign that it's stable. In the other limit, if its carbon can also become graphite with no barrier, which may be too easy, the precursor alone first goes on depositing at 450 °C in rev-vdW-DF2. Only bare C atoms and chains become graphite, so any other fragments can jam the face, and delay that by over 100 K. At 200 °C in rev-vdW-DF2 the cycles don't settle, but swing, and their mean is given. Such swings need the model's uniform layer, and may not be real. In rev-vdW-DF2 at 200 to 400 °C a dose converts or removes nearly all of the main solid in the one layer within reach, so with a deeper reach it might go on. Near or below the simulated amounts of Cl*, DFT's layers rebuild the face or react, so their saturation is unsure, and a real face may go on reacting.", "rev-vdW-DF2": {"outcomes": {"50 to 75 °C": "no growth of CoSi2", "100 to 150 °C": "no growth of CoSi2, with solid C favoured", "175 °C": "self-limited growth, off the film's composition, with solid C favoured", "200 to 425 °C": "self-limited growth; a dose converts or removes nearly all of the main solid within reach, so the amounts may depend on that assumed depth", "450 to 475 °C": "self-limited growth, with solid C favoured; a dose converts or removes nearly all of the main solid within reach, so the amounts may depend on that assumed depth", "500 °C": "self-limited growth; a dose converts or removes nearly all of the main solid within reach, so the amounts may depend on that assumed depth", "525 to 650 °C": "unlimited growth, with solid C favoured; a dose converts or removes nearly all of the main solid within reach, so the amounts may depend on that assumed depth"}, "°C": [100, 150, 200, 250, 300, 350, 400], "Co in a cycle": [0, 0.022, 2.5, 9.0, 13, 16, 21], "Si in a cycle": [0.0084, 0.022, 3.6, 18, 26, 32, 42], "Co from the precursor alone, with no sink for its carbon": [0.0061, 0, 0, 0, 0, 0.0078, 0.011], "Co from the precursor alone, if its residues can form solids, and its carbon graphite, with no barrier": [0.0061, 0, 0, 0, 0, 0.018, 0.016], "still_changing_in_the_last_cycle": "150 °C", "where_the_layer_swings_from_cycle_to_cycle_so_that_the_last_ones'_mean_is_given": "200 °C", "C left in broken ligands by its first dose": [0.44, 0.33, 0, 0, 0.0089, 0.11], "at_150_°C_where_the_cycles_give_no_growth": {"left_on_each_nm2": {"Cl*": 8.1, "SiCl2N(CH3)2*": 1.8, "SiCl3*": 0.81, "H*": 0.11}, "most_limiting_step": "SiH3N(CH3)2* → SiH2N(CH3)2* + H*, in the dose and purge of SiH3N(CH3)2. Its barrier on the bare face is 0.42 eV. Made ten times faster both ways, it raises the growth a few cycles later from 0.024 to 0.055, the most of 1 tried that pile up no residue. Over the last 20 of 200 more cycles the mean growth is 0.064 with that haste, and 0.03 without."}}, "r²SCAN+rVV10": {"outcomes": {"50 to 275 °C": "no growth of CoSi2", "300 to 325 °C": "self-limited growth, off the film's composition", "375 to 425 °C": "self-limited growth; a dose converts or removes nearly all of the main solid within reach, so the amounts may depend on that assumed depth", "450 to 475 °C": "self-limited growth, with solid C favoured; a dose converts or removes nearly all of the main solid within reach, so the amounts may depend on that assumed depth", "500 to 525 °C": "self-limited growth; a dose converts or removes nearly all of the main solid within reach, so the amounts may depend on that assumed depth", "625 °C": "unlimited growth"}, "°C": [100, 150, 200, 250, 300, 350, 400], "Co in a cycle": [0, 0, 0, 0.019, 0.22, 1.6, 5.0], "Si in a cycle": [0, 0, 0, 0, 0.27, 2.2, 9.9], "Co from the precursor alone, with no sink for its carbon": [0, 0, 0, 0, 0, -0.0074, 0.0074], "Co from the precursor alone, if its residues can form solids, and its carbon graphite, with no barrier": [0, 0, 0, 0, 0, -0.0074, 0.0083], "C left in broken ligands by its first dose": [0.013, 0.051, 0.26, 0.73, 0.083, 0, 0.011], "at_275_°C_where_the_cycles_give_no_growth": {"left_on_each_nm2": {"Cl*": 8.1, "SiCl*": 8.0, "Si*": 0.12}, "most_limiting_step": "SiCl2* → SiCl2(g), in the dose and purge of Co(tmeda)Cl2. Its barrier on the bare face is 2.75 eV. Made ten times faster both ways, it raises the growth a few cycles later from 0.06 to 0.22, the most of 22 tried that pile up no residue. Over the last 20 of 200 more cycles the mean growth is 0.22 with that haste, and 0.06 without."}}, "optB88-vdW": {"outcomes": {"50 to 75 °C": "no growth of CoSi2", "100 to 175 °C": "no growth of CoSi2, with solid C favoured", "200 °C": "self-limited growth, off the film's composition, with solid C favoured", "225 to 450 °C": "self-limited growth; a dose converts or removes nearly all of the main solid within reach, so the amounts may depend on that assumed depth", "475 to 500 °C": "unlimited growth; a dose converts or removes nearly all of the main solid within reach, so the amounts may depend on that assumed depth", "525 to 650 °C": "unlimited growth, with solid C favoured; a dose converts or removes nearly all of the main solid within reach, so the amounts may depend on that assumed depth"}, "°C": [100, 150, 200, 250, 300, 350, 400], "Co in a cycle": [0, 0, 0.45, 12, 15, 20, 22], "Si in a cycle": [0, 0.016, 0.45, 24, 30, 41, 43], "Co from the precursor alone, with no sink for its carbon": [0, 0, 0, 0, 0.019, 0.006, 0], "Co from the precursor alone, if its residues can form solids, and its carbon graphite, with no barrier": [0, 0, 0, 0, 0.019, 0, 0], "C left in broken ligands by its first dose": [0, 0, 0, 0, 0, 0.013, 0.062], "at_175_°C_where_the_cycles_give_no_growth": {"left_on_each_nm2": {"Cl*": 8.1, "SiCl2N(CH3)2*": 1.7, "SiCl3*": 0.96, "SiCl2*": 0.087}, "most_limiting_step": "Cl* + H* → HCl*, in the dose and purge of SiH3N(CH3)2. Its barrier on the bare face is 1.28 eV. Made ten times faster both ways, it raises the growth a few cycles later from 0.09 to 0.38, the most of 17 tried that pile up no residue. Over the last 20 of 200 more cycles the mean growth is 0.38 with that haste, and 0.09 without."}}, "RPBE": {"outcomes": {"50 to 425 °C": "no growth of CoSi2", "450 to 575 °C": "no growth of CoSi2, with solid C favoured", "600 °C": "self-limited growth, off the film's composition, with solid C favoured", "625 to 650 °C": "self-limited growth, off the film's composition"}, "°C": [100, 150, 200, 250, 300, 350, 400], "Co in a cycle": [0, 0, 0, 0, 0, 0.02, 0], "Si in a cycle": [0, 0, 0, -0.0054, -0.0061, -0.021, 0], "Co from the precursor alone, with no sink for its carbon": [0, 0, -0.0066, -0.014, 0, 0.017, -0.006], "Co from the precursor alone, if its residues can form solids, and its carbon graphite, with no barrier": [0, 0, -0.0066, -0.014, 0, 0.017, -0.0057], "still_changing_in_the_last_cycle": "375 to 400 and 475 to 525 °C", "C left in broken ligands by its first dose": [0, 0, 0, 0, 0, 0, 0], "at_400_°C_where_the_cycles_give_no_growth": {"left_on_each_nm2": {"Co*": 3.9, "CoCl*": 1.3, "C2*": 0.13}, "most_limiting_step": "Co(tmeda)* → Co(CH3N(CH3)CH2CHN(CH3)CH3)* + H*, in the dose and purge of Co(tmeda)Cl2. Its barrier on the bare face is 0.95 eV. Made ten times faster both ways, it raises the growth a few cycles later from 0.0057 to 0.034, the most of 26 tried that pile up no residue. Over the last 20 of 200 more cycles the mean growth is 0.019 with that haste, and 0.0074 without."}}, "rev-vdW-DF2, if every adsorbate crowds every other": {"50 to 250 °C": "no growth of CoSi2", "275 to 500 °C": "self-limited growth; a dose converts or removes nearly all of the main solid within reach, so the amounts may depend on that assumed depth", "525 to 650 °C": "unlimited growth, with solid C favoured; a dose converts or removes nearly all of the main solid within reach, so the amounts may depend on that assumed depth"}, "rev-vdW-DF2, if a metal atom can join or leave the film with one halogen, as at a kink": {"50 to 75 °C": "no growth of CoSi2", "100 to 150 °C": "no growth of CoSi2, with solid C favoured", "175 °C": "self-limited growth, off the film's composition, with solid C favoured", "200 to 425 °C": "self-limited growth; a dose converts or removes nearly all of the main solid within reach, so the amounts may depend on that assumed depth", "450 to 475 °C": "self-limited growth, with solid C favoured; a dose converts or removes nearly all of the main solid within reach, so the amounts may depend on that assumed depth", "500 °C": "self-limited growth; a dose converts or removes nearly all of the main solid within reach, so the amounts may depend on that assumed depth", "525 to 650 °C": "unlimited growth, with solid C favoured; a dose converts or removes nearly all of the main solid within reach, so the amounts may depend on that assumed depth"}}, "one_simulated_cycle": {"about": "Cycle 21 of rev-vdW-DF2's simulation at 300 °C, on each nm². Only the largest amounts are given.", "doses": [{"dose": "Co(tmeda)Cl2", "gases_given_off_less_taken_up": {"Co(tmeda)Cl2(g)": -13, "tmeda(g)": 12, "SiCl2(g)": 6.1, "C2H2(g)": 1.9, "HN(CH3)2(g)": 1.1, "CH3NCH2(g)": 0.98, "HCl(g)": 0.98}, "left_after_its_purge": {"Cl*": 8.1, "SiCl3*": 2.8, "Co*": 1.4, "SiCl2N(CH3)2*": 0.16}, "change_in_solids": {"CoSi(s)": 16, "CoSi2(s)": -5.0, "Co2Si(s)": 0.12}}, {"dose": "SiH3N(CH3)2", "gases_given_off_less_taken_up": {"H2(g)": 38, "SiH3N(CH3)2(g)": -33, "HN(CH3)2(g)": 26, "HCl(g)": 10, "CH3NCH2(g)": 6.2, "HCN(g)": 1.6, "SiCl2(g)": 1.3}, "left_after_its_purge": {"Si*": 15, "Cl*": 3.7, "C2H2*": 0.7, "SiCl*": 0.61}, "change_in_solids": {"CoSi2(s)": 18, "CoSi(s)": -16, "Co2Si(s)": -0.12}}]}, "simulated_window_up_to_400_°C": {"rev-vdW-DF2": "200 to 400 °C", "r²SCAN+rVV10": "350 to 400 °C", "optB88-vdW": "225 to 400 °C", "RPBE": "none", "agreement": "The functionals disagree on whether there is one.", "rev-vdW-DF2, if every adsorbate crowds every other": "275 to 400 °C", "rev-vdW-DF2, if the steps whose tops weren't found have no barrier": "200 to 400 °C", "rev-vdW-DF2, if a metal atom can join or leave the film with one halogen, as at a kink": "200 to 400 °C", "what the precursor's own deposition leaves of each window if its carbon can also become graphite with no barrier": {"rev-vdW-DF2": "200 to 400 °C", "r²SCAN+rVV10": "350 to 400 °C", "optB88-vdW": "225 to 400 °C"}, "caveat": "Within rev-vdW-DF2's window, a long dose of the precursor by itself favours solid C. It might go on decomposing on that solid, which the model can't show, so a real window may end far lower.", "solids_within_a_cycle": "At 300 °C rev-vdW-DF2 favours solid C after SiH3N(CH3)2, by 0.87 eV an atom. The model keeps such atoms on top, for another dose to remove, so a real film may be less pure, or that solid.", "self-limited growth, without the window's other conditions": {"rev-vdW-DF2": "175 to 400 °C", "r²SCAN+rVV10": "300 to 400 °C", "optB88-vdW": "200 to 400 °C", "RPBE": "none"}}}